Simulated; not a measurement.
{"formula": "CdInSbS", "space_group": "R3m", "property": "surface energy and work function", "of": {"face": "(1 0 -1 1)", "terminations": ["half a plane of Cd, with Sb at 0.49 Å beneath it as cut", "half a plane of Cd, with S at 1.39 Å beneath it as cut"]}, "method": {"name": "r²SCAN+rVV10 on a slab", "program": "dft", "known_error": "In our r²SCAN tests, work functions were 0.2 eV too low on average and up to 0.7 (37 faces of 16 crystals), and five elements' mean surface energies within 21% of measurement; compounds' are untested."}, "notes": ["The surface stress is rough: in our test on one face of a metal, it went from 0.8 to 1.9 N/m with the mesh and the thickness.", "The cut leaves half of one plane on each side, and a face that ends in a whole plane can have very different values.", "The cut breaks 4.7 Cd–S (2.66 Å), 3.1 In–Sb (2.75 Å) and 1.6 Cd–Sb (2.78 Å) bonds per nm², for the two new faces together.", "The slab's two sides differ, so its energy and stress are their means, and any pair of numbers is in the order of the terminations.", "The slab is bare and stoichiometric. A learned potential (PET-OMat) chose its cut and starting positions, from which r²SCAN+rVV10 relaxed it, with its middle held. A reconstruction may have been missed, and no other thickness was tried.", "The values leave out spin–orbit coupling."], "caution": "Some of these results are doubtful; see the notes after them.", "structure": {"cell": {"a": 4.421, "c": 21.256}, "sites": [["Cd", "3a", 0, 0, 0], ["In", "3a", 0, 0, 0.4879], ["Sb", "3a", 0, 0, 0.869], ["S", "3a", 0, 0, 0.3689]], "relaxed_in": "r²SCAN+rVV10", "starting_structure": "a guess, made by putting other elements into a structure that a learned potential had relaxed, and scaling its cell", "slab": {"atoms": 32, "thickness_A": 15.1, "surface_cell": {"a": 7.53, "b": 8.84, "gamma": 72.9}}}, "values": {"mean_surface_energy_J_per_m2": 0.68, "work_function_eV": null, "mean_tensile_surface_stress_averaged_over_directions_N_per_m": -0.3, "outer_atoms_move_out_from_slab_middle_A": [{"Cd": -1.44}, {"Cd": -1.7}]}, "ground_state": {"method": "r²SCAN+rVV10", "program": "dft", "energy_above_hull_meV_per_atom": 70, "magnetic_order": "none"}, "notes_on_the_results": {"notes": ["The crystal has next to no gap, but the slab has one of 0.67 eV, and its Fermi level is taken at the middle of that. So its levels are unreliable, and aren't given as values.", "Relaxing forms new Sb–Sb bonds of 2.99 Å.", "It moves Cd atoms by up to 1.8 Å, so the values are of a face that has rearranged, and may no longer end as it was cut.", "Another cut of this face gives 0.62 J/m², as the mean of its two sides.", "The remaining notes are on the crystal's structure and ground state.", "The ground state's bands, in r²SCAN+rVV10, touch or overlap only slightly, and that functional can close a real gap."]}, "run_times": {"this_property": ["The learned potential PET-OMat, first guess at the structure, which DFT may not use (4 atoms): 8 s on 4 vCPUs (AMD EPYC).", "The learned potential PET-OMat, screening and relaxations of candidate slabs, 3 runs (at most 112 atoms): from 33 s (1 face) to 2.4 min (12 faces) on 16 vCPUs (AMD EPYC), summing to 3.7 min.", "r²SCAN+rVV10 relaxation in a fixed cell, 4 runs (cell with vacuum): from 12 s (8 atoms, 81 k-points, 5 steps) to 2.7 min (32 atoms, 25 k-points, 11 steps) on 16 vCPUs (AMD EPYC), summing to 4.8 min.", "r²SCAN+rVV10 single point, 4 runs: from 41 s (16 atoms, 104 k-points, cell with vacuum) to 2.1 min (32 atoms, 56 k-points, cell with vacuum) on 16 vCPUs (AMD EPYC), summing to 5.0 min.", "r²SCAN+rVV10 single point, 4 runs: from 20 s (8 atoms, 169 k-points, cell with vacuum) to 91 s (4 atoms, 1,920 k-points) on 4 vCPUs (AMD EPYC), summing to 4.1 min.", "r²SCAN+rVV10 single point with band energies, 3 runs (cell with vacuum): from 71 s (16 atoms, 104 k-points, bands at 32 k-points) to 2.2 min (28 atoms, 64 k-points, bands at 20 k-points) on 16 vCPUs (AMD EPYC), summing to 5.5 min.", "Together these used 5.3 vCPU-hours.", "These runs were for 4 cuts of its faces together."]}}